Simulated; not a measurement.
{"formula": "TaSe2S", "space_group": "Cmcm", "property": "plasma frequency and Fermi velocity", "method": {"name": "r²SCAN+rVV10", "program": "The DFT code and BoltzTraP2 26.3.1", "known_error": "In our tests on 28 metals, its plasma frequencies missed the measured ones by 13% in the median and were mostly too high, most of all in the magnets Fe and FeSn, at 1.7 and 2.6 times the measured."}, "notes": ["BoltzTraP2 interpolated the bands from 220 irreducible k-points. The sums over the Fermi surface are at 300 K, without spin–orbit coupling. The plasma frequency is Drude's, unscreened. All electrons are taken to have one mean free path λ, which isn't calculated. Correlations that make electrons heavier are left out."], "structure": {"cell": {"a": 3.342, "b": 12.319, "c": 8.089}, "sites": [["Ta", "4c", 0, 0.2374, 0.25], ["Se", "8f", 0, 0.1448, 0.5696], ["S", "4c", 0, 0.5951, 0.25]], "relaxed_in": "r²SCAN+rVV10", "starting_structure": "a calculated one from the Alexandria database"}, "values": {"plasma_frequency_eV": 3.9, "rms_fermi_velocity_1e5_m_per_s": 5.76, "resistivity_times_mean_free_path_1e-16_ohm_m2": 19.5, "lowest_plasma_frequency_eV": 1.24, "highest_plasma_frequency_eV": 5.04, "resistivity_times_mean_free_path_along_best_axis_1e-16_ohm_m2": 11.3, "resistivity_times_mean_free_path_along_worst_axis_1e-16_ohm_m2": 162}, "ground_state": {"method": "r²SCAN+rVV10", "program": "dft", "energy_above_hull_meV_per_atom": 91, "magnetic_order": "none"}, "notes_on_the_results": {"notes": ["The plasma frequency is 5.04 eV along a, 4.33 along c and 1.24 along b, with a root mean square of 3.90. On their own k-mesh, these sums have 0.36 states per eV and atom at the Fermi level.", "The resistivity times λ is 11.3 × 10⁻¹⁶ Ω m² along a, 16.8 along c and 162 along b, with a harmonic mean of 19.5."]}, "run_times": {"this_property": ["r²SCAN+rVV10 single point with band energies, 3 runs (8 atoms, 288 k-points): from 13 s (bands at 96 k-points) to 20 s (bands at 320 k-points) on 16 vCPUs (Intel Xeon), summing to 48 s.", "BoltzTraP2, band interpolation and Boltzmann transport, 2 runs (8 atoms, 6 bands): 4 s (96 irreducible k-points) and 4 s (220 irreducible k-points) on 4 vCPUs (AMD EPYC).", "Together these used 13 vCPU-minutes."]}}